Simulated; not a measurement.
{"formula": "Tl2GeO3", "space_group": "Cmc2_1", "property": "refractive index and optical absorption", "method": {"name": "r²SCAN+rVV10 by independent particles, moved to HSE06's gap, without excitons, local fields, phonons or spin–orbit coupling", "program": "dft", "known_error": "In our tests on 54 crystals with direct gaps over 1.2 eV, it missed the refractive index measured below the gap by 3% on average, while Abbe numbers were about a quarter too high, and absorption near the edge was often only half the measured."}, "notes": ["Local fields would lower the index and the absorption most for light polarised perpendicular to its layers. In our tests on four layered semiconductors, that index less the one within the layers was 0.2 to 0.6 too high, so a large birefringence may be half the real one, and a small one many times too small or of the wrong sign. If p, d or f levels of Tl form a band edge, spin–orbit coupling mixes them, which can shrink the spread between polarisations.", "The onsets share the error of HSE06's gap. In our tests on 150 semiconductors to which it gave 1 to 4 eV, HSE06 missed the measured gap by 0.3 eV on average, and was up to about 1 eV too narrow in ionic ones.", "The remaining notes are on the crystal's structure and ground state.", "The gap in r²SCAN+rVV10 is typically 20 to 30% too narrow, by our tests.", "With spin–orbit coupling a gap in r²SCAN+rVV10 is usually too narrow, so it needn't be nearer the real one than the gap without."], "caution": "Some of these results are doubtful; see the notes after them.", "values": {"refractive_index_at_long_wavelengths": 2.27, "electronic_permittivity": 5.14, "refractive_index_at_589_nm": 2.39, "refractive_index_at_589_nm_by_polarisation": {"along a": 2.4, "along b": 2.37, "along c": 2.41}, "birefringence_at_long_wavelengths": 0.032, "birefringence_at_589_nm": 0.037, "abbe_number": 13, "onset_of_direct_absorption_at_1_per_μm_eV": 3.61, "onset_above_band_gap_eV": 0.33, "onset_of_direct_absorption_at_10_per_μm_eV": 3.8, "direct_absorption_at_589_nm_per_μm": 0, "efficiency_of_an_ideal_solar_cell_0.5_μm_thick_by_direct_absorption_percent": 0.8}, "structure": {"cell": {"a": 15.746, "b": 5.45, "c": 4.971}, "sites": [["Tl", "8b", 0.1617, 0.2326, 0], ["Ge", "4a", 0, 0.3117, 0.4709], ["O", "4a", 0, 0.3814, 0.1136], ["O", "8b", 0.0971, 0.1826, 0.542]], "relaxed_in": "r²SCAN+rVV10", "starting_structure": "a calculated one from the Alexandria database"}, "ground_state": {"method": "r²SCAN+rVV10", "program": "dft", "energy_above_hull_meV_per_atom": 5, "magnetic_order": "none"}, "notes_on_the_results": {"notes": ["Every transition is moved up by 0.56 eV, which makes the least direct gap 3.57 eV, as in HSE06. The band gap in HSE06 is 3.28 eV, and without phonons nothing is absorbed between the two.", "The transition across r²SCAN+rVV10's least direct gap, at Γ, is allowed: its Kane energy 2|p|²/m is 4.37 eV, as a mean over polarisations (13 along a, 0.00 along b and 0.00 along c). That is summed over the 2 transitions within about 0.03 eV of the lowest.", "Some polarisation reaches 1 per μm at 3.58 eV, and at 3.75 eV all of them do, a spread of 0.17 eV. By axis, it is first reached at 3.58 eV along a, 3.75 eV along b and 3.74 eV along c.", "Up to 11 eV, the mean ε₂, smoothed by 0.1 eV, has a peak of 8.8 at 5.0 eV.", "Spin–orbit coupling, which is left out, narrows the least direct gap by 0.13 eV, and may move the onsets by as much."]}, "run_times": {"this_property": ["HSE06 single point with band energies (12 atoms, 60 k-points, bands at 6 k-points): 25 s on 16 vCPUs (AMD EPYC).", "r²SCAN+rVV10 single point with independent-particle optics (12 atoms, 72 k-points, 36-point k-mesh for the optics, 101 bands, k·p interpolation between the k-points): 59 s on 4 vCPUs (Intel Xeon).", "r²SCAN+rVV10 single point with independent-particle optics (12 atoms, 72 k-points, 1 k-point for the optics, 22 empty bands): 37 s on 4 vCPUs (AMD EPYC).", "Together these used 13 vCPU-minutes."]}}